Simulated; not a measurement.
{"formula": "Rb2Ag2BaCl6", "space_group": "C2/m", "property": "effective masses", "method": {"name": "r²SCAN+rVV10 without spin–orbit coupling or phonons, as the bare bands' conductivity masses, averaged over each edge's carriers at 300 K", "program": "The DFT code and BoltzTraP2 26.3.1", "known_error": "We have no test on bands as narrow as its holes', whose masses depend strongly on the functional, and whose real carriers often hop as small polarons, while in our tests the electrons' masses of 12 semiconductors were 8% off HSE06's."}, "notes": ["A carrier's mass is the harmonic mean over directions.", "The distance to the next band is the least at one k-point, among the states within 0.1 eV of the edge.", "Coordinates of k are in the reciprocal axes of the conventional cell.", "The remaining notes are on the crystal's structure and ground state.", "r²SCAN+rVV10 puts Cu's and Ag's filled d levels too high, so such a compound's gap is typically 1 to 2 eV too narrow, and can close."], "values": {"electron_mass_mₑ": 0.5, "electron_masses_by_direction_mₑ": {"at 3° from the normal to the bc plane": 0.42, "along b": 0.52, "at 3° from c": 0.59}, "electron_density_of_states_mass_mₑ": 0.5, "effective_density_of_conduction_states_at_300_K_per_cm3": 8.7e+18, "conduction_bottom_at": "Γ", "distance_to_the_next_conduction_band_eV": 1.58, "hole_mass_mₑ": 3.1, "hole_masses_by_direction_mₑ": {"along b": 1.8, "at 20° from a": 3.0, "at 20° from the normal to the ab plane": 12}, "hole_density_of_states_mass_mₑ": 3.2, "effective_density_of_valence_states_at_300_K_per_cm3": 1.4e+20, "valence_top_at": "zone-boundary point k = (0, 0, 0.5)", "distance_to_the_next_valence_band_eV": 0.1}, "structure": {"cell": {"a": 14.013, "b": 7.548, "c": 7.481, "beta": 116.45}, "sites": [["Rb", "4i", 0.2387, 0, 0.6823], ["Ag", "4i", 0.4308, 0, 0.2953], ["Ba", "2a", 0, 0, 0], ["Cl", "4i", 0.2364, 0, 0.115], ["Cl", "8j", 0.0704, 0.2616, 0.3406]], "relaxed_in": "r²SCAN+rVV10", "starting_structure": "a calculated one from the Alexandria database"}, "ground_state": {"method": "r²SCAN+rVV10", "program": "dft", "energy_above_hull_meV_per_atom": 98, "magnetic_order": "none"}, "run_times": {"this_property": ["r²SCAN+rVV10 single point with band energies, 5 runs (11 atoms, 3×3×3 k-mesh): from 8 s (bands at 50 k-points) to 24 s (bands at 320 k-points) on 16 vCPUs (Intel Xeon), summing to 78 s.", "BoltzTraP2, band interpolation and Boltzmann transport (11 atoms, 4 bands, 486 irreducible k-points): 4 s on 4 vCPUs (Intel Xeon).", "Together these used 21 vCPU-minutes."]}}